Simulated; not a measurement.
{"formula": "Ag3Au3Zn10", "space_group": "P-62m", "property": "electric field gradients and quadrupole couplings", "method": {"name": "r²SCAN", "program": "dft", "known_error": "These runs use's own PAW data, which differ from the ground state's."}, "notes": ["The gradients are for atoms at rest. Vzz is the tensor's principal value of largest size. A coupling is the size of eQVzz/h, for the isotope's tabulated quadrupole moment Q (Stone, IAEA, INDC(NDS)-0833, 2021). A site's number counts its element's sites in the structure's order.", "Spin–orbit coupling is left out, which can move the gradients at and beside Au. In our tests it moved some heavy elements' by next to nothing, and Bi's in Bi₂Se₃ by over half."], "caution": "Some of these results are doubtful; see the notes after them.", "values": {"sites": {"Ag": {"Vzz_1e21_V_per_m2": -2.33, "asymmetry": 0.1}, "Au": {"Vzz_1e21_V_per_m2": -8.84, "asymmetry": 0.43, "Vzz_axis": "at right angles to c (towards a neighbouring Zn)", "isotope": "197Au", "quadrupole_coupling_size_MHz": 117, "highest_NQR_line_MHz": 60.2}, "Zn1": {"Vzz_1e21_V_per_m2": -3.02, "asymmetry": 0.24, "isotope": "67Zn", "quadrupole_coupling_size_MHz": 8.9, "highest_NQR_line_MHz": 2.64}, "Zn2": {"Vzz_1e21_V_per_m2": -5.76, "asymmetry": 0.06, "isotope": "67Zn", "quadrupole_coupling_size_MHz": 17.0, "highest_NQR_line_MHz": 5.09}, "Zn3": {"Vzz_1e21_V_per_m2": -3.07, "asymmetry": 0.0, "isotope": "67Zn", "quadrupole_coupling_size_MHz": 9.06, "highest_NQR_line_MHz": 2.72}}}, "structure": {"cell": {"a": 7.632, "c": 5.079}, "sites": [["Ag", "3f", 0.4003, 0, 0], ["Au", "3g", 0.617, 0, 0.5], ["Zn", "3f", 0.7935, 0, 0], ["Zn", "3g", 0.2461, 0, 0.5], ["Zn", "4h", "1/3", "2/3", 0.2512]], "relaxed_in": "r²SCAN", "starting_structure": "a calculated one from the Alexandria database"}, "ground_state": {"method": "r²SCAN", "program": "dft", "energy_above_hull_meV_per_atom": 82, "magnetic_order": "none"}, "notes_on_the_results": {"notes": ["By Löwdin's projections in the DFT code, Au's d orbitals hold 9.77 electrons, and dxy + dx²−y² − (dxz + dyz)/2 − dz² is +0.02, with z along the axis of Vzz. These counts move charge from anions to cations, so they compare only between sites with like neighbours, and to about 0.03 electron. A positive imbalance makes Vzz more positive, but uneven p orbitals, which aren't counted, often outweigh it.", "The gradient at Au is less sure than the known error says. Those of linear gold(I) were 11 to 38% too small, and those of square-planar gold(III) up to 1.9 mm/s off, most of all where the measured one is near zero.", "At Ag, Zn1, Zn2 and Zn3, a coarser mesh of k-points may change the gradient by up to a quarter, or by 0.04 × 10²¹ V/m² where it is small."]}, "run_times": {"this_property": ["r²SCAN single point with electric field gradients (16 atoms, 1,053 k-points): 1.7 min on 4 vCPUs (Intel Xeon).", "r²SCAN single point with electric field gradients on a coarser k-mesh as a check (16 atoms, 490 k-points): 97 s on 4 vCPUs (Intel Xeon).", "r²SCAN single point (16 atoms, 490 k-points): 2.5 min on 4 vCPUs (Intel Xeon).", "Together these used 23 vCPU-minutes."]}}